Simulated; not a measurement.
{"formula": "MgCrO4", "space_group": "Cmcm", "property": "infrared spectrum", "method": {"name": "r²SCAN, from the harmonic vibrations at Γ and the Born charges", "program": "dft", "known_error": "In our tests of r²SCAN on 200 measured infrared and Raman lines of 41 crystals, half of the frequencies were within 1.6% and nine in ten within 7%, soft ones worst, but no intensity was compared with a measurement."}, "notes": ["By symmetry, the optical modes are 5Ag + 4B1g + 2B2g + 4B3g, seen in Raman spectra alone; 5B1u + 6B2u + 4B3u, seen in infrared spectra alone; and 3Au, seen in neither.", "The lines are at their harmonic, transverse frequencies. Stability away from Γ wasn't calculated. Only some are described one by one, mostly the strongest. Intensities are areas, averaged over directions and for a mole of the formula as it's written. A relative one has the largest as 100, and is null where symmetry forbids the line. Brackets give the direction of the field that is absorbed. Only the main shares of the kinetic energy are given.", "The remaining notes are on the crystal's structure and ground state.", "In a chromate or an alkali metal's vanadate, the gap in r²SCAN can be too wide, as four were by 15 to 23% in our tests."], "values": {"infrared_active_lines": 15, "strongest_line_cm-1": 844, "its_intensity_km_per_mol": 986, "total_intensity_km_per_mol": 3730, "highest_polar_longitudinal_frequency_cm-1": 1053, "lines": [{"frequency_cm-1": 134, "symmetry": "B3g", "relative_intensity": null, "raman_active": true, "kinetic_energy": "O 61%, Cr 39%", "motion": "shifts CrO₄ groups"}, {"frequency_cm-1": 301, "symmetry": "B3u (∥ a)", "relative_intensity": 57, "raman_active": false, "kinetic_energy": "Mg 72%, O 26%", "motion": "stretches Mg–O"}, {"frequency_cm-1": 313, "symmetry": "B2u (∥ b)", "relative_intensity": 31, "raman_active": false, "kinetic_energy": "Mg 72%, O 22%", "motion": "stretches Mg–O"}, {"frequency_cm-1": 360, "symmetry": "B1u (∥ c)", "relative_intensity": 18, "raman_active": false, "kinetic_energy": "Mg 59%, O 38%", "motion": "stretches Mg–O"}, {"frequency_cm-1": 429, "symmetry": "B2u (∥ b)", "relative_intensity": 15, "raman_active": false, "kinetic_energy": "O 80%", "motion": "bends CrO₄ groups"}, {"frequency_cm-1": 844, "symmetry": "B3u (∥ a)", "relative_intensity": 100, "raman_active": false, "kinetic_energy": "O 64%, Cr 36%", "motion": "stretches Cr–O antisymmetrically"}, {"frequency_cm-1": 870, "symmetry": "B2u (∥ b)", "relative_intensity": 33, "raman_active": false, "kinetic_energy": "O 86%", "motion": "stretches Cr–O"}, {"frequency_cm-1": 976, "symmetry": "B1u (∥ c)", "relative_intensity": 70, "raman_active": false, "kinetic_energy": "O 68%, Cr 32%", "motion": "stretches Cr–O antisymmetrically"}, {"frequency_cm-1": 999, "symmetry": "B2u (∥ b)", "relative_intensity": 39, "raman_active": false, "kinetic_energy": "O 82%, Cr 17%", "motion": "stretches Cr–O"}, {"frequency_cm-1": 1015, "symmetry": "B3g", "relative_intensity": null, "raman_active": true, "kinetic_energy": "O 68%, Cr 32%", "motion": "stretches Cr–O antisymmetrically"}], "all_absorbing_lines_cm-1": [156, 175, 250, 301, 313, 360, 388, 388, 414, 429, 446, 844, 870, 976, 999], "their_relative_intensities": [2, 2, 2, 57, 31, 18, 0, 0, 0, 15, 8, 100, 33, 70, 39]}, "structure": {"cell": {"a": 5.484, "b": 8.315, "c": 6.344}, "sites": [["Mg", "4a", 0, 0, 0], ["Cr", "4c", 0, 0.3587, 0.25], ["O", "8f", 0, 0.2467, 0.0438], ["O", "8g", 0.2478, 0.973, 0.25]], "relaxed_in": "r²SCAN", "starting_structure": "a calculated one from the Materials Project"}, "ground_state": {"method": "r²SCAN", "program": "dft", "energy_above_hull_meV_per_atom": 0, "magnetic_order": "none"}, "notes_on_the_results": {"notes": ["The Born charges, as means over directions and each element's atoms, are 2.61 for Mg, 3.09 for Cr and −1.43 for O."]}, "run_times": {"this_property": ["r²SCAN DFPT Γ-point phonons, permittivity and Born charges with their ground state (12 atoms, 128 k-points): 3.4 min on 16 vCPUs (AMD EPYC)."]}}